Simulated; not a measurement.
{"material": "amorphous Ga₆₁Si₂₄In₈Zn₇ oxide", "nominal_atomic_percent": {"Ga": 23.6, "In": 3.09, "O": 61.32, "Si": 9.28, "Zn": 2.71}, "how_its_cells_were_made": "The learned potential PET-MAD-S 1.6 cooled 6 melts of about 97 atoms (starting temperature 3300 to 4100 K) at 72 to 91 K/ps, with its pressure corrected to DFT's, to 45% of their starting temperature, and then to 300 K in a few ps. VASP, in r²SCAN+rVV10 without spin, then relaxed each glass's atoms and volume at 0 K. Springs kept the hot anions from pairing. So fast a quench leaves more disorder than a real glass has, and the composition may really crystallise or unmix.", "cell": "Number 2 of 6. One cell's values scatter about the glass's.", "atoms_in_the_cell": {"Ga": 23, "In": 3, "O": 60, "Si": 9, "Zn": 3}, "structure": {"method": "A learned potential's quench, last relaxed in r²SCAN+rVV10 by our DFT code.", "cubic_cell_side_angstrom": 10.735, "positions_angstrom": {"Ga": [[9.16, 4.21, 4.13], [9.33, 4.88, 6.98], [10.36, 3.64, 1.38], [1.8, 2.65, 4.54], [8.55, 9.42, 3.25], [5.38, 10.52, 3.73], [1.95, 5.77, 0.51], [9.71, 2.33, 6.36], [4.3, 2.57, 2.69], [1.71, 1.57, 0.84], [10.19, 1.42, 3.61], [7.17, 1.71, 2.74], [5.55, 5.52, 10.34], [3.86, 10.09, 1.19], [9.12, 6.43, 2.17], [9.92, 7.42, 5.07], [1.27, 10.19, 2.96], [3.76, 3.43, 10.25], [5.46, 8.29, 9.56], [8.39, 9.32, 9.52], [6.02, 7.71, 2.09], [3.98, 6.31, 7.69], [6.24, 2.8, 5.69]], "In": [[9.57, 9.92, 6.45], [3.77, 5.56, 4.7], [10.61, 3.27, 9.25]], "O": [[2.46, 2.31, 6.26], [10.73, 3.65, 7.25], [6.67, 1.3, 9.16], [10.13, 4.89, 2.66], [3.59, 5.28, 10.56], [2.87, 3.07, 8.71], [0.09, 8.26, 6.41], [5.73, 3.78, 2.25], [0.52, 2.16, 2.12], [1.44, 0.77, 4.3], [3.05, 9.55, 6.35], [7.9, 7.91, 2.36], [1.43, 7.39, 10.62], [3.27, 4.86, 6.75], [4.97, 2.91, 6.99], [9.59, 6.49, 0.43], [7.21, 10.63, 3.14], [6.76, 9.72, 10.38], [0.39, 0.3, 7.53], [9.95, 10.1, 9.88], [8.93, 1.95, 8.06], [4.08, 0.71, 2.75], [8.72, 2.56, 3.1], [10.54, 7.36, 3.29], [4.33, 7.3, 6.11], [8.08, 10.18, 7.87], [3.2, 2.62, 1.06], [0.9, 1.41, 9.9], [2.02, 10.53, 1.29], [9.53, 0.86, 5.3], [7.44, 5.25, 10.49], [9.24, 3.05, 0.07], [2.1, 6.09, 2.31], [5.23, 9.09, 7.91], [8.09, 7.58, 9.22], [4.99, 9.16, 2.36], [9.36, 5.34, 8.72], [3.17, 3.6, 3.82], [8.29, 3.61, 5.85], [0.94, 4.23, 0.14], [10.73, 3.05, 4.67], [5.46, 9.61, 5.26], [3.76, 8.67, 10.42], [5.4, 6.48, 8.74], [2.59, 7.39, 8.27], [5.75, 4.53, 4.85], [6.9, 1.49, 0.93], [4.62, 0.48, 10.68], [5.54, 3.67, 10.06], [1.91, 6.57, 4.83], [6.97, 1.29, 6.43], [5.84, 1.91, 4.05], [1.73, 9.67, 9.22], [7.76, 5.28, 3.21], [8.64, 8.73, 4.96], [10.12, 10.37, 2.87], [9.55, 5.71, 5.4], [5.83, 7.21, 0.38], [2.07, 8.64, 3.32], [5.29, 6.3, 3.13]], "Si": [[1.48, 7.14, 3.33], [2.36, 8.26, 9.66], [7.59, 1.04, 7.86], [6.19, 0.55, 10.52], [6.18, 4.93, 3.32], [0.51, 10.71, 9.16], [4.6, 8.96, 6.43], [8.61, 6.21, 9.92], [3.43, 3.25, 7.21]], "Zn": [[2.01, 0.39, 6.34], [1.96, 7.92, 6.39], [7.35, 3.22, 10.58]]}}, "density": {"method": "The volume that VASP's r²SCAN+rVV10 gave after the learned potential's quench.", "known_error": "It was 4% from the measured density (root mean square) in 45 oxide glasses and dense films.", "g_per_cm3": 4.51}, "thermal_conductivity": {"method": "Calculated by the harmonic theory of Allen and Feldman, in r²SCAN+rVV10 without spin, by our plane-wave PAW DFT code. That relaxed the cell's atoms again at its volume, to 0.003 eV/Å, and found its force constants by perturbation theory, at 500 eV and Γ. They were interpolated to 4×4×4 wavevectors, with the long-ranged forces of the Born charges. A mode's diffusivity sums its couplings to the others by the heat flux, and we gave that sum's delta function a Gaussian's standard deviation of 1.2 meV, which is four spacings of the lower half of the modes. The modes have Bose–Einstein statistics, and the structure is frozen at every temperature. Anharmonicity, the long free paths of sound waves, any electrons' heat and a film's interfaces are left out.", "known_error": "It usually reads low, and it failed its check on films. For about 55 bulk oxide glasses at room temperature, it gave a median 0.8 of the measured value, and 0.65 to 1.1 for eight in ten. About a quarter of those were measured as diffusivities, which we multiplied by our own heat capacities. For 19 oxide and nitride films the median was 0.8 too, but that range was 0.5 to 1.6, and it predicted the changes between one laboratory's films no better than assuming none. In–Zn and In–Ga–Zn oxides read 0.45 to 0.75, and no oxide of Hf or Zr could be checked. Other temperatures are nearly unchecked, and the cold values can be much lower still, as Si₃N₄'s was at 100 K.", "at_300_k_w_per_m_k": 0.704, "along_x_y_and_z_at_300_k_w_per_m_k": [0.638, 0.741, 0.733], "by_temperature_w_per_m_k": {"100 K": 0.408, "150 K": 0.531, "200 K": 0.611, "250 K": 0.665, "300 K": 0.704, "400 K": 0.753, "500 K": 0.781, "600 K": 0.798}}, "dielectric_response": {"method": "Perturbation theory in r²SCAN+rVV10 by our DFT code, on a shifted 2×2×2 mesh, with the ions' part from the harmonic modes at Γ. One soft mode can dominate that part in a cell.", "known_error": "These weren't themselves checked against measurements. In 356 oxide cells both constants were a median 2% above those of a method in VASP, whose static constant erred by about 25% against measured oxides. That one was 1.6 to 1.8 times too high for five of nine films with much La or Zr, and only 0.4 to 0.6 of the four highest measured constants, those of Nb₂O₅, SrTa₂O₆, LaLuO₃ and a bismuth borate.", "electronic_dielectric_constant": 3.15, "static_dielectric_constant": 9.18, "mean_born_charges_e": {"Ga": 2.89, "In": 3.21, "O": -1.87, "Si": 3.27, "Zn": 2.14}}, "run_times": ["r²SCAN+rVV10 relaxation, perturbation theory with a field and Allen–Feldman sums in our DFT code (98 atoms): 498 s on 16 vCPUs (AMD EPYC)."]}